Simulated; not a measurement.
{"material": "amorphous B₅₉N₃₀H₁₁ at 1.821 g/cm³", "nominal_atomic_percent": {"B": 59.0, "H": 11.0, "N": 30.0}, "how_its_cells_were_made": "Learned potentials (NEPs) cooled 6 melts of about 110 atoms (starting temperature 3400 to 3800 K) at 7.4 to 8.3 K/ps, at the stated density. Of several coolings of each, the amorphous one of lowest energy was annealed by the learned potential PET-MAD. The amorphous ones were 4 from NEP89. VASP, in r²SCAN+rVV10 without spin, then relaxed each glass's atoms at 0 K. Springs hindered gas molecules from forming while it was hot. The density is an input. So fast a quench leaves far more dangling bonds than a real film has, and the composition may really crystallise or unmix.", "cell": "Number 1 of 4. One cell's values scatter about the glass's.", "atoms_in_the_cell": {"B": 65, "H": 12, "N": 33}, "structure": {"method": "A learned potential's quench, last relaxed in r²SCAN+rVV10 by our DFT code.", "cubic_cell_side_angstrom": 10.238, "positions_angstrom": {"B": [[8.21, 6.75, 1.93], [0.21, 7.87, 6.61], [0.28, 4.52, 1.88], [7.17, 0.04, 2.04], [1.07, 2.6, 8.57], [5.8, 7.42, 9.02], [4.25, 0.17, 8.34], [4.18, 3.25, 1.22], [2.67, 9.45, 5.99], [6.8, 4.34, 4.53], [2.25, 4.14, 0.03], [3.34, 9.99, 2.98], [2.96, 7.67, 6.9], [6.94, 0.99, 8.3], [9.06, 2.32, 8.01], [1.27, 6.4, 6.37], [5.16, 2.36, 4.3], [3.06, 1.82, 9.77], [1.44, 7.36, 7.77], [5.72, 9.4, 1.98], [5.77, 5.58, 5.18], [9.12, 3.19, 4.94], [5.46, 5.95, 8.17], [8.19, 4.37, 1.43], [3.31, 5.51, 1.71], [8.34, 1.43, 3.6], [4.52, 7.27, 7.63], [3.47, 6.28, 4.04], [2.16, 8.6, 4.51], [1.08, 5.17, 8.4], [3.75, 2.33, 6.83], [8.56, 8.59, 1.64], [0.91, 9.2, 5.64], [1.91, 6.64, 10.23], [6.24, 7.79, 0.4], [1.67, 1.29, 2.39], [4.44, 1.41, 2.73], [7.7, 2.48, 10.21], [10.07, 7.45, 3.64], [9.86, 3.72, 9.95], [2.52, 6.93, 5.19], [6.96, 6.78, 7.9], [8.77, 5.0, 3.47], [5.76, 0.76, 3.89], [7.6, 1.45, 5.99], [6.1, 8.19, 7.38], [4.95, 4.49, 3.22], [5.92, 10.06, 7.56], [3.18, 0.66, 6.74], [0.54, 3.7, 6.52], [1.52, 8.91, 7.27], [2.53, 7.77, 2.15], [9.4, 0.83, 2.4], [0.84, 4.41, 4.16], [5.3, 2.52, 6.1], [5.88, 6.58, 6.58], [2.19, 0.51, 7.99], [4.84, 0.95, 6.77], [5.41, 1.44, 0.08], [3.6, 8.19, 5.42], [0.8, 7.51, 4.97], [4.87, 8.82, 8.28], [3.79, 2.78, 5.23], [6.48, 2.6, 2.25], [6.04, 1.0, 5.53]], "H": [[1.99, 4.57, 4.05], [1.27, 3.88, 1.79], [4.71, 8.27, 5.01], [1.31, 9.74, 8.22], [5.95, 3.48, 6.47], [5.2, 4.83, 8.51], [0.22, 10.13, 5.37], [9.3, 7.87, 6.92], [8.1, 6.53, 8.15], [1.59, 8.68, 0.49], [2.86, 3.29, 4.73], [3.44, 3.01, 7.76]], "N": [[1.01, 4.99, 6.99], [7.69, 7.65, 0.96], [7.87, 5.44, 2.39], [3.12, 3.04, 0.3], [2.54, 5.44, 0.5], [3.09, 6.54, 2.65], [2.01, 7.81, 0.8], [4.84, 10.15, 2.98], [9.27, 7.64, 2.58], [8.55, 10.01, 1.75], [8.51, 1.88, 4.95], [4.2, 4.41, 2.02], [4.24, 1.03, 9.6], [4.68, 5.47, 4.22], [1.86, 1.51, 9.01], [9.53, 4.48, 0.84], [6.01, 3.47, 3.52], [10.19, 4.98, 3.18], [7.94, 1.62, 7.42], [0.15, 2.61, 7.45], [6.73, 1.52, 9.69], [8.24, 4.27, 4.56], [1.29, 6.46, 8.94], [6.98, 1.2, 2.98], [8.9, 2.8, 9.4], [1.05, 3.91, 9.34], [2.44, 8.91, 3.06], [2.97, 1.14, 2.75], [7.46, 3.16, 1.24], [0.27, 3.54, 5.12], [5.16, 2.14, 1.49], [0.45, 1.15, 2.01], [5.32, 8.29, 1.32]]}}, "density": {"method": "It's an input.", "g_per_cm3": 1.82}, "pressure": {"method": "The static pressure at that density, in r²SCAN+rVV10 by our DFT code.", "known_error": "It was within 1.5 GPa of VASP's in 19 films. It depends on the quench, and isn't a prediction of a deposited film's stress.", "gpa": 0.0}, "thermal_conductivity": {"method": "Calculated by the harmonic theory of Allen and Feldman, in r²SCAN+rVV10 without spin, by our plane-wave PAW DFT code. That relaxed the cell's atoms again at its volume, to 0.003 eV/Å, and found its force constants by perturbation theory, at 500 eV and the k-point (¼, ¼, ¼). They were interpolated to 4×4×4 wavevectors, with the long-ranged forces of the Born charges. A mode's diffusivity sums its couplings to the others by the heat flux, and we gave that sum's delta function a Gaussian's standard deviation of 2.2 meV, which is four spacings of the lower half of the modes. The modes have Bose–Einstein statistics, and the structure is frozen at every temperature. Anharmonicity, the long free paths of sound waves, any electrons' heat and a film's interfaces are left out.", "known_error": "It failed its check, and can read far too low. For 17 films of silicon nitride, silicon and carbon at room temperature, it gave a median 0.7 of the measured value, and 0.4 to 1.0 for eight in ten. It told them apart no better than one constant does. Hydrogenated silicon came out at a third of the measured value, and a bulk diamond-like carbon at under a tenth. Three carbon films read 0.8 to 1.5 at room temperature, and 0.4 to 0.9 at 100 K.", "cautions": ["Some of these results are doubtful; see the notes after them."], "at_300_k_w_per_m_k": 1.03, "along_x_y_and_z_at_300_k_w_per_m_k": [0.972, 0.915, 1.2], "by_temperature_w_per_m_k": {"100 K": 0.325, "150 K": 0.53, "200 K": 0.722, "250 K": 0.889, "300 K": 1.03, "400 K": 1.24, "500 K": 1.38, "600 K": 1.47}, "notes_on_the_results": {"cautions": ["In this cell, halving or doubling the Gaussian changes the value at 100 K by 12%."]}}, "dielectric_response": {"method": "Perturbation theory in r²SCAN+rVV10 by our DFT code, on a shifted 2×2×2 mesh, with the ions' part from the harmonic modes at Γ. One soft mode can dominate that part in a cell.", "known_error": "These weren't checked against measurements, and defect levels in a quenched cell's gap can inflate them. In 16 cells the electronic constant was a median 7% above that of a method in VASP, and the static one 11%.", "electronic_dielectric_constant": 4.41, "static_dielectric_constant": 6.03, "mean_born_charges_e": {"B": 1.11, "H": -0.18, "N": -2.12}}, "notes_on_the_results": {"remarks": ["2 of the 6 melts ended with crystallites or stacked layers, and are left out."]}, "run_times": ["r²SCAN+rVV10 relaxation, perturbation theory with a field and Allen–Feldman sums in our DFT code (110 atoms): 576 s on 16 vCPUs (AMD EPYC)."]}